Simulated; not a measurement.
{"formula": "ScPd3Au2", "space_group": "Cmmm", "property": "optical response and colour of a metal", "method": {"name": "r²SCAN", "program": "dft", "known_error": "In our tests on 21 metals, its reflectance near 633 nm missed the measured one by 4 percentage points in the median, but by 19 to 28 in copper, TiN and AuAl₂, and in an earlier test by 38 in VN."}, "notes": ["The spectrum is that of independent particles, without local fields or spin–orbit coupling. The free electrons' damping isn't calculated, but taken as 0.1 eV. The transitions between bands are smeared by 0.1 eV, and their lifetimes, which would smooth peaks and dips, are left out.", "A reflectance is a flat surface's at normal incidence, and the colour is that of its mirror reflection in daylight. They and ε are means over polarisations. The film is free-standing and has that mean ε, and the sunlight is AM1.5G. The sphere is far smaller than the wavelength, and a value for a range is a mean over photon energy. The dip is the lowest clear local minimum from 390 to 750 nm, and its place is only rough.", "r²SCAN puts the filled d bands of Au too high, so any transitions from them begin too low, in a true metal by some tenths of an eV.", "The lowest plasmon is taken as the first energy at which ε₁ rises through zero with an ε₂ under 2, or under 5 if that zero is sharp. The strongest peak of energy loss can lie far higher. Over 8 eV ε₁ often grazes zero, so the plasmon can be many eV wide, and another zero could have counted. Its energy hasn't been tested against measurement."], "structure": {"cell": {"a": 4.043, "b": 12.346, "c": 3.917}, "sites": [["Sc", "2a", 0, 0, 0], ["Pd", "2c", 0.5, 0, 0.5], ["Pd", "4j", 0, 0.1657, 0.5], ["Au", "4i", 0, 0.3366, 0]], "relaxed_in": "r²SCAN", "starting_structure": "a calculated one from the Alexandria database"}, "values": {"unscreened_plasma_energy_of_free_electrons_eV": 4.94, "least_unscreened_plasma_energy_over_polarisations_eV": 3.72, "polarisation_of_plasmon_and_onset": "along c", "lowest_plasmon_eV": 20.93, "interband_onset_eV": null, "reflectance_percent": {"450 nm": 51, "550 nm": 52, "633 nm": 51, "650 nm": 51}, "permittivity_at_633_nm": {"ε1": 4.1, "ε2": 20}, "dip_in_reflectance": {"wavelength_nm": 460, "reflectance_percent": 51}, "interband_ε2": {"0.5 eV": 26, "0.75 eV": 23, "1 eV": 18, "1.25 eV": 24, "1.5 eV": 21, "2 eV": 20, "3 eV": 18, "5 eV": 6.6}, "colour_CIELAB": {"L*": 77, "a*": -2, "b*": 0, "C*": 2}, "sunlight_absorbed_by_an_opaque_piece_percent": 44, "daylight_through_a_10_nm_film_percent": 21, "width_of_hyperbolic_range_eV": 0.0, "absorption_of_a_small_sphere_in_water_um2_per_um3": {"400 to 700 nm": 13, "700 to 1350 nm": 6.0}, "mean_interband_ε2_from_800_to_2500_nm": 22}, "ground_state": {"method": "r²SCAN", "program": "dft", "energy_above_hull_meV_per_atom": 0, "magnetic_order": "none"}, "notes_on_the_results": {"notes": ["The free electrons' plasma energy is 4.94 eV (5.2 along a, 3.7 along b and 5.7 along c). The plasmon is given for light polarised along c, where the crystal conducts best. That polarisation's ε₁ first rises through zero at 1.15 eV, but with an ε₂ of 16 that is too damped to count as a plasmon. The lowest zero that is sharp, or has little loss, is the plasmon at 20.93 eV.", "Up to 8 eV, the mean ε₂ of the transitions between bands has a local peak of 25 at 1.3 eV. For light polarised along c, the ε₂ of the transitions between bands is already over 1 at 0.3 eV, the lowest energy that is looked at, so no onset is given. A clear window, in which it stays under 1 just above the plasmon, is looked for only where the plasmon lies under 5 eV.", "At 633 nm, depending on the polarisation, it reflects 53% along a, 50% along b and 51% along c, a contrast of 3 points.", "The absorption of a small sphere of it in water has no strong, clear peak between 0.5 and 5 eV, but rises to 80 μm² per μm³ by 5 eV. The sphere's plasmon needs ε₁ near −3.5 and a small ε₂.", "From 2.24 eV to 2.73 eV, ε₁ is negative for one polarisation and positive for another, and that is the widest of several such stretches. But to count as hyperbolic it has to be larger in size than ε₂ in both, and no such range is 0.05 eV wide. Within that stretch it comes nearest at 2.60 eV, where ε is −0.79 + 15i along a, 2.4 + 21i along b and −1.8 + 20i along c."]}, "run_times": {"this_property": ["r²SCAN single point with independent-particle optics (6 atoms, 648 k-points, 50 empty bands): 27 min on 4 vCPUs (AMD EPYC)."]}}